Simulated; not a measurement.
{"formula": "Ca3MoO6", "space_group": "R-3", "property": "band gap's change with temperature", "method": {"name": "the non-adiabatic theory of Allen, Heine and Cardona, with r²SCAN's electrons and harmonic phonons from displaced atoms in a supercell, and a learned potential's thermal expansion", "program": "VASP 6.6.1, with our DFT code for the Born charges, the electronic permittivity and the expansion's effect on the gap; UPET 0.3.1 for the learned potentials; phonopy 4.13.0 to test the phonons; and our own scripts for the force constants, the longest polar waves, Fröhlich's estimate and the expansion", "known_error": "In our tests on tetrahedral group IV, III–V and II–VI semiconductors, 12 slopes near 300 K were typically 12% off measurement, mostly too gentle, and 15 zero-point shifts 40% off (most against the values in Miglio et al., arXiv:2011.12765), mostly too large in size, but other crystals may err far more: in LiH the method missed nearly all of the gap's measured fall from 0 to 300 K."}, "notes": ["Each shift, and each change of the cell, is from the static crystal, whose atoms are at rest. A band edge's shift is positive upward in energy. The edges' wave vectors are the ground state's, and a real or warm crystal may order its valleys otherwise. Excitons, spin–orbit coupling and the phonons' anharmonicity are left out.", "The thermal expansion is by the quasi-harmonic approximation to first order, in the learned potential PET-OMAD, on a structure that the potential relaxed and DFT didn't. Its strains are put on the cell that is given, and DFT gives their effect on the gap.", "Such potentials' expansions are typically 10 to 20% off measurement, and sometimes far more, and they often err on which axis expands more.", "The phonons were calculated in one supercell, of 40 atoms and with one wave vector for its electrons, and interpolated to a mesh of 12×12×12, with a correction for longer polar waves.", "A broadening of the levels by 20 meV leaves the polar phonons' part of the slope unsure by about 20%, and usually too steep.", "Fröhlich's binding, αħω, is what the field of the polar phonons alone would give a carrier at its band edge, and is only for comparison. Its mass is the square of the mean of √m over directions and over the edge's bands, a polar phonon's energy from the edge.", "A band edge's k is in the reciprocal vectors of the cell that is given.", "The gap at 300 K is the ground state's gap plus the shift, so it has that gap's error.", "The remaining notes are on the crystal's structure and ground state.", "The gap in r²SCAN is typically 20 to 30% too narrow, by our tests."], "caution": "Some of these results are doubtful; see the notes after them.", "values": {"slope_at_300_K_meV_per_K": -0.78, "zero_point_shift_meV": -693, "shift_at_300_K_meV": -813, "change_from_0_to_300_K_meV": -120, "band_gap_at_300_K_in_r²SCAN_eV": 2.17, "by_vibrations_at_a_fixed_lattice": {"slope_at_300_K_meV_per_K": -0.72, "zero_point_shift_meV": -677, "shift_at_300_K_meV": -787}, "by_thermal_expansion": {"slope_at_300_K_meV_per_K": -0.06, "zero_point_shift_meV": -16, "shift_at_300_K_meV": -26}, "valence_edge_at_a_fixed_lattice": {"at": "the zone-boundary point k = (0.5, 0.5, 0)", "slope_at_300_K_meV_per_K": 0.45, "zero_point_shift_meV": 373, "shift_at_300_K_meV": 449}, "conduction_edge_at_a_fixed_lattice": {"at": "the zone-boundary point k = (0.5, 0.5, 0)", "slope_at_300_K_meV_per_K": -0.27, "zero_point_shift_meV": -304, "shift_at_300_K_meV": -338}, "frohlich_coupling": {"hole": 6.6, "electron": 3.7}, "frohlich_binding_meV": {"hole": 516, "electron": 292}, "frohlich_mass_m_e": {"hole": 7.2, "electron": 2.3}, "mean_electronic_permittivity": 4.0, "mean_static_permittivity": 15.4, "mean_polar_phonon_meV": 78, "mean_phonon_meV": 43, "rms_displacement_along_one_axis_pm": {"O": {"0 K": 5.7, "300 K": 9.4}, "Ca": {"0 K": 4.7, "300 K": 8.8}, "Mo": {"0 K": 3.4, "300 K": 7.8}}, "volume_change_in_a_learned_potential_percent": {"0 K": 0.83, "300 K": 1.31}, "axes_change_at_300_K_in_a_learned_potential_percent": {"a": 0.48, "c": 0.35}}, "structure": {"cell": {"a": 9.346, "c": 10.939}, "sites": [["Ca", "18f", 0.0422, 0.2699, 0.2047], ["Mo", "3a", 0, 0, 0], ["Mo", "3b", 0, 0, 0.5], ["O", "18f", 0.0264, 0.1776, 0.8962], ["O", "18f", 0.027, 0.1851, 0.4037]], "relaxed_in": "r²SCAN", "starting_structure": "a calculated one from the Alexandria database"}, "ground_state": {"method": "r²SCAN", "program": "our DFT code", "energy_above_hull_meV_per_atom": 0, "band_gap_eV": 2.99, "magnetic_order": "none"}, "notes_on_the_results": {"notes": ["A second learned potential, PET-MAD, gives its own expansion, likewise of a structure that it relaxed, which moves the gap by −15 meV at 0 K and −23 meV at 300 K, with a slope of −0.050 meV/K.", "Halving that mesh moves the shifts at 0 and 300 K by 1 and 4 meV, and the slope by 0.03 meV/K.", "Another valley lies close to the valence edge, and may shift differently.", "A hole couples so strongly that it may well trap itself, which this theory leaves out.", "In VASP's runs for the vibrations, the gap between the wave vectors of the ground state's edges is 2.99 eV before any shift."]}, "run_times": {"this_property": ["Our DFT code, r²SCAN single point, 8 runs (20 atoms): from 10 s (54 k-points) to 15 s (128 k-points) on 4 vCPUs (AMD EPYC), summing to 1.7 min.", "Our DFT code, r²SCAN DFPT permittivity and Born charges with their ground state (20 atoms, 54 k-points, further k-points of its own for the field's response): 13 s on 16 vCPUs (AMD EPYC).", "The learned potential PET-OMAD, relaxation, and quasi-harmonic phonons in supercells (20-atom unit cell): 2.5 min on 4 vCPUs (Intel Xeon).", "Our DFT code, r²SCAN single point with band energies, 7 runs (20 atoms, bands at 39 k-points): from 8 s to 10 s (both of those: 54 k-points) on 16 vCPUs (AMD EPYC), summing to 64 s.", "Our DFT code, r²SCAN single point with band energies, 2 runs (20 atoms, 54 k-points): 8 s (bands at 18 k-points) and 8 s (bands at 19 k-points) on 4 vCPUs (AMD EPYC).", "The learned potential PET-MAD, relaxation, and quasi-harmonic phonons in supercells (20-atom unit cell): 3.5 min on 4 vCPUs (Intel Xeon)."]}}